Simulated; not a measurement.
{"formula": "YbH2P2O7", "space_group": "C2/c", "property": "Bader charges", "method": {"name": "r²SCAN, with Bader's analysis of the density", "program": "our DFT code", "known_error": "In our tests on over 100 crystals, our DFT code's and VASP's mean charges of an element differed by 0.01 e in the median, and by about 0.3 e at most, in perchlorates, where our DFT code's match a calculation with all the electrons."}, "notes": ["Sites are numbered by element in the order of the structure's list, and are given only where an element's atoms differ by 0.05 e or more.", "A Bader charge is not an oxidation state: in a salt it's usually smaller, and in an alloy it also counts how the atoms share the space.", "Our own script averages the atoms' charges, and gives any maximum of the density on a bond between two like atoms of a non-metal or metalloid to those atoms.", "Electrons between the atoms, as in an electride, count as an atom's unless the density has a maximum there.", "The values leave out spin–orbit coupling.", "The remaining notes are on the crystal's structure and ground state.", "r²SCAN binds trivalent Yb too weakly, by about 0.6 eV for each Yb atom beyond its usual error, and divalent YbCl₂ by 0.4, in our tests against measurement."], "caution": "The crystal's structure or ground state is in some doubt; see the notes after the results.", "structure": {"cell": {"a": 7.401, "b": 8.142, "c": 9.863, "beta": 100.98}, "sites": [["Yb", "4a", 0, 0, 0], ["H", "8f", 0.2153, 0.2915, 0.1527], ["P", "8f", 0.1634, 0.3874, 0.6908], ["O", "4e", 0, 0.5235, 0.25], ["O", "8f", 0.091, 0.2442, 0.6041], ["O", "8f", 0.1971, 0.1716, 0.1747], ["O", "8f", 0.2437, 0.0231, 0.8736]], "relaxed_in": "r²SCAN", "starting_structure": "a guess, made by putting other elements into another crystal's structure, and relaxing or resizing it with learned potentials"}, "values": {"mean_charges_e": {"Yb": 1.72, "H": 0.67, "P": 3.87, "O": -1.54}, "charges_of_unlike_sites_e": {"O1": -1.61, "O2": -1.57, "O3": -1.49, "O4": -1.55}, "mean_basin_volumes_Å3": {"Yb": 15.7, "H": 1.3, "P": 2.9, "O": 17.3}}, "ground_state": {"method": "r²SCAN", "program": "our DFT code", "energy_above_hull_meV_per_atom": 67, "magnetic_order": "none"}, "notes_on_the_results": {"notes": ["The remaining notes are on the crystal's structure and ground state.", "r²SCAN puts ytterbium's filled 4f states too high, which often closes a gap. In that functional the crystal's electrons nearly fill whole bands, so the real one may well be a semiconductor."]}, "run_times": {"this_property": ["Our DFT code, r²SCAN single point with Bader charges (24 atoms, 324 k-points): 49 s on 16 vCPUs (Intel Xeon)."]}}